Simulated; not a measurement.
{"material": "amorphous Ge₄₇Se₃₇S₁₆", "family": "selector and phase-change alloys", "design": {"base": "Ge", "second": "Se", "second_percent": 37, "third": "S", "third_percent": 16, "fourth": null, "fourth_percent": 0}, "nominal_atomic_percent": {"Ge": 47.0, "S": 16.0, "Se": 37.0}, "method": "One cell of this glass, which learned potentials quenched from the melt and DFT then relaxed. One cell's values scatter about the glass's. The melts were cooled under a load, which was chosen to bring six trial glasses near their measured densities. So fast a quench leaves more disorder than a real glass has, and the composition may really crystallise or unmix. VASP then calculated the cells in r²SCAN+rVV10 at one k-point, without spin. A cell counts as relaxed if no force is over 0.15 eV/Å. A learned potential proposes how the ions follow a strain or a field, and directions in which it slides are pinned. That can leave one cell's modulus a fifth too high. The moduli are Voigt's averages, an upper bound. Neighbours are counted within 0.4 Å of the sum of their covalent radii but not across four-membered rings, and their means are over the atoms. The mean bond length averages each kind of bond's median. The formation energy is from the elements' crystals and molecules, whose runs had their own cutoff and k-meshes, with no correction. The electrons' responses are plain r²SCAN's. The spectrum is of independent electrons on a finer mesh, with the empty bands raised by HSE06's shift. Tauc's line is fitted where α is 100,000 to 400,000 per cm. The index is at 1550 nm, from that spectrum alone. The index leaves out the defects' absorption, below the Tauc gap or under 0.25 eV in r²SCAN. A nearly gapless cell's index can be a fifth from the others'.", "check_against_measurements": {"summary": "Against measurements on chalcogenide films and glasses, this method's mean error, and its root-mean-square error in a change, were: density 3% low and 4% (32 cases, and 1 with no value); Young's modulus 14% low and 20% (32 cases); index 7% high and 11% (18 cases); dielectric constant κ 4% high and 24% (8 cases, and 2 with no value); Tauc gap 22% low and 29% (27 cases). Over amorphous materials of all sorts, they were 1% high and 2% for 50 bond lengths, and 1% high and 13% for 53 coordination numbers. Between like materials the Tauc gap did no better than predicting no change. There were too few cases to judge dielectric constant κ. No formation energy or thermal conductivity was compared.", "properties": {"density": {"bar": "met", "least_change_taken_as_resolved": "10%"}, "Young's modulus": {"bar": "missed, with an error in a change of 20%, against a bar of 13% and 44% for predicting no change", "least_change_taken_as_resolved": "22%"}, "refractive index": {"bar": "missed, with an error in a change of 11%, against a bar of 3.5% and 22% for predicting no change", "least_change_taken_as_resolved": "13%"}, "mean bond length": {"bar": "missed, with an error in a change of 2.7% among films, against a bar of 2% and 22% for predicting no change", "least_change_taken_as_resolved": "4%"}, "mean coordination number": {"bar": "missed, with an error in a change of 13% (15% among films), against a bar of 10% and 69% for predicting no change", "least_change_taken_as_resolved": "17%"}}, "failed": {"Tauc gap, between like materials": "an error in a change of 29%, against a bar of 9% and 24% for predicting no change"}}, "atoms_in_the_cell": {"Ge": 47, "S": 16, "Se": 37}, "density_g_per_cm3": 4.334, "youngs_modulus_gpa": 26.435, "mean_coordination": 2.92, "mean_bond_length_angstrom": 2.465, "formation_energy_ev_per_atom": -0.158, "static_dielectric_constant": 15.931, "refractive_index": 3.163, "tauc_gap_ev": 0.841, "bulk_modulus_gpa": 19.502, "shear_modulus_gpa": 10.374, "electronic_dielectric_constant": 9.134, "hse06_gap_between_levels_at_gamma_ev": 1.178, "failures": [], "structure_from_the_learned_potential": {"cubic_cell_side_angstrom": 13.771, "positions_angstrom": {"Ge": [[5.99, 3.928, 9.797], [6.155, 2.319, 13.548], [11.531, 11.432, 13.302], [2.741, 10.052, 11.299], [5.111, 11.461, 5.684], [3.205, 12.523, 9.938], [13.703, 11.879, 3.296], [12.131, 5.969, 1.193], [9.699, 4.759, 12.723], [9.263, 2.919, 9.109], [8.764, 3.28, 6.719], [12.551, 12.445, 11.081], [7.008, 8.876, 12.15], [8.673, 6.698, 8.315], [8.177, 0.144, 5.289], [1.522, 9.359, 8.229], [4.324, 1.208, 7.935], [9.488, 12.22, 2.321], [0.077, 12.448, 8.205], [5.334, 0.814, 3.147], [1.817, 11.22, 13.347], [9.526, 4.058, 2.297], [10.114, 8.508, 7.299], [5.776, 7.791, 4.73], [0.722, 2.005, 7.698], [11.698, 9.484, 9.037], [5.821, 12.458, 13.14], [7.633, 11.195, 9.862], [8.786, 9.47, 5.478], [2.487, 9.317, 3.79], [3.248, 6.226, 10.367], [3.129, 5.919, 3.665], [5.977, 4.422, 2.769], [12.194, 4.835, 7.432], [2.902, 4.625, 0.435], [2.608, 0.915, 13.574], [11.675, 12.233, 5.127], [11.222, 1.331, 9.298], [10.929, 13.072, 7.726], [12.074, 2.601, 0.389], [3.14, 13.693, 2.01], [9.133, 10.985, 12.865], [6.627, 6.315, 9.735], [9.592, 5.919, 4.572], [0.291, 10.36, 1.314], [2.51, 2.592, 4.571], [0.408, 7.502, 11.514]], "S": [[7.636, 2.621, 10.631], [6.692, 12.596, 4.209], [12.932, 2.841, 9.117], [1.132, 13.223, 12.597], [0.58, 9.709, 10.415], [10.311, 10.57, 4.13], [2.297, 11.658, 7.949], [4.503, 3.077, 1.445], [11.481, 12.865, 1.263], [10.704, 11.589, 9.557], [1.443, 8.544, 1.983], [5.412, 3.163, 7.805], [1.682, 11.151, 4.656], [11.906, 3.937, 2.459], [5.719, 10.13, 10.89], [12.229, 9.45, 0.389]], "Se": [[9.558, 6.236, 1.016], [6.811, 0.292, 1.149], [5.398, 13.047, 8.84], [10.948, 3.32, 5.855], [1.069, 6.107, 9.538], [0.096, 0.275, 6.269], [7.763, 5.504, 6.407], [4.558, 0.852, 12.122], [1.402, 2.887, 13.22], [2.92, 7.665, 12.304], [4.049, 4.084, 11.167], [7.328, 2.325, 5.068], [1.449, 4.856, 2.483], [8.112, 12.853, 11.761], [2.423, 7.491, 5.315], [6.829, 9.985, 6.73], [2.374, 1.345, 9.375], [9.475, 2.583, 0.211], [11.388, 7.073, 5.889], [9.148, 9.227, 11.136], [7.442, 9.919, 0.474], [8.494, 13.53, 7.58], [4.465, 4.323, 4.838], [3.619, 11.538, 1.102], [4.878, 9.854, 3.6], [12.261, 4.733, 12.739], [10.282, 5.183, 9.339], [10.186, 0.275, 3.96], [13.114, 10.252, 7.112], [1.399, 3.858, 6.471], [8.141, 8.02, 3.703], [4.665, 7.186, 8.718], [0.861, 0.248, 2.716], [3.687, 0.677, 5.76], [6.593, 6.576, 12.129], [4.94, 6.73, 2.318], [11.365, 0.772, 11.581]]}}, "structure_relaxed_by_dft": {"cubic_cell_side_angstrom": 13.792, "positions_angstrom": {"Ge": [[6.024, 3.941, 9.82], [6.164, 2.411, 13.593], [11.493, 11.454, 13.304], [2.817, 10.05, 11.297], [5.131, 11.51, 5.703], [3.212, 12.532, 10.074], [13.715, 11.902, 3.296], [12.176, 5.867, 1.149], [9.695, 4.711, 12.72], [9.264, 2.986, 9.089], [8.754, 3.256, 6.679], [12.602, 12.413, 11.027], [7.025, 8.922, 12.087], [8.693, 6.764, 8.216], [8.122, 0.183, 5.243], [1.656, 9.259, 8.479], [4.323, 1.179, 8.057], [9.607, 12.31, 2.17], [0.223, 12.273, 8.389], [5.342, 0.848, 3.168], [1.868, 11.258, 13.371], [9.63, 3.829, 2.271], [10.169, 8.531, 7.119], [5.713, 7.756, 4.758], [0.69, 1.947, 7.711], [11.696, 9.497, 8.956], [5.708, 12.544, 13.117], [7.909, 11.258, 9.987], [8.812, 9.503, 5.314], [2.477, 9.37, 3.838], [3.323, 6.279, 10.439], [3.075, 5.93, 3.773], [5.955, 4.507, 2.819], [12.188, 4.821, 7.352], [2.858, 4.692, 0.506], [2.559, 0.977, 13.67], [11.686, 11.997, 5.07], [11.196, 1.376, 9.23], [10.822, 13.285, 7.508], [12.155, 2.509, 0.228], [3.086, 0.009, 2.096], [9.001, 11.084, 13.262], [6.671, 6.319, 9.673], [9.467, 5.922, 4.362], [0.317, 10.417, 1.304], [2.601, 2.522, 4.556], [0.465, 7.525, 11.746]], "S": [[7.684, 2.663, 10.663], [6.634, 12.649, 4.136], [12.926, 2.891, 9.069], [1.101, 13.298, 12.713], [0.556, 9.723, 10.573], [10.328, 10.45, 3.842], [2.443, 11.539, 8.077], [4.511, 3.164, 1.465], [11.6, 12.955, 1.213], [10.857, 11.702, 9.343], [1.468, 8.588, 2.016], [5.413, 3.132, 7.842], [1.699, 11.23, 4.674], [12.019, 3.78, 2.361], [5.873, 10.09, 10.643], [12.253, 9.493, 0.431]], "Se": [[9.592, 6.129, 1.07], [6.738, 0.295, 1.14], [5.424, 13.151, 9.086], [10.972, 3.199, 5.867], [1.09, 6.096, 9.763], [0.011, 0.084, 6.467], [7.778, 5.509, 6.339], [4.511, 0.998, 12.197], [1.352, 2.961, 13.27], [3.035, 7.705, 12.395], [4.091, 4.116, 11.217], [7.298, 2.384, 4.965], [1.427, 4.798, 2.6], [8.123, 12.925, 11.964], [2.364, 7.54, 5.387], [7.013, 10.172, 6.698], [2.318, 1.367, 9.426], [9.522, 2.477, 0.085], [11.315, 7.006, 5.675], [9.271, 9.374, 11.387], [7.08, 9.867, 0.464], [8.334, 13.702, 7.548], [4.466, 4.353, 4.924], [3.623, 11.651, 1.188], [4.874, 9.868, 3.656], [12.27, 4.696, 12.643], [10.31, 5.244, 9.269], [10.214, 0.193, 4.031], [13.307, 10.154, 7.166], [1.29, 3.745, 6.354], [8.03, 7.998, 3.633], [4.68, 7.197, 8.704], [0.796, 0.322, 2.824], [3.7, 0.633, 5.886], [6.649, 6.612, 12.067], [4.842, 6.807, 2.391], [11.445, 0.76, 11.484]]}}, "run_times": ["melt and quench on a learned NEP in LAMMPS, and an anneal on PET-MAD-S 1.6, 6 runs (100 atoms): 873 to 1,167 s each on 4 vCPUs (AMD EPYC, Intel Xeon).", "r²SCAN+rVV10 relaxation in VASP, 6 runs (100 atoms): 553 to 2,578 s each on 16 vCPUs (AMD EPYC, Intel Xeon).", "r²SCAN response to a field in VASP, 4 runs (100 atoms): 1,400 to 2,230 s each on 16 vCPUs (AMD EPYC, Intel Xeon).", "r²SCAN+rVV10 force constants in VASP, 4 runs (100 atoms): 468 to 639 s each on 16 vCPUs (AMD EPYC).", "r²SCAN+rVV10 elastic constants in VASP, 6 runs (100 atoms): 829 to 1,321 s each on 16 vCPUs (AMD EPYC).", "HSE06 levels in VASP, 4 runs (100 atoms): 133 to 215 s each on 16 vCPUs (AMD EPYC).", "r²SCAN optical spectrum in VASP, 4 runs (100 atoms): 407 to 613 s each on 16 vCPUs (AMD EPYC)."]}